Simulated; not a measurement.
{"material": "amorphous SiO₂/largely crystalline HfO₂ with an oxide layer of 50% Be and 50% Mg", "family": "dipole layers between amorphous silica and largely crystalline hafnia", "design": {"dopant": "Mg", "codopant": "Be", "share": 50}, "added_cations_1e14_per_cm2": {"Be": 3.63, "Mg": 3.63}, "method": "Learned potentials made this structure. NEP89 quenched the two films, and PET-MAD relaxed them, and then, with every mass set to 25 u, melted the middle of the stack at 5000 K, held it at 3200 K for 4.5 ps, cooled it to 1400 K in 9 ps and then to 100 K, and relaxed it. r²SCAN at 500 eV (PAW, Γ point, dipole correction) then relaxed it for up to 12 steps, towards 0.12 eV/Å. Atoms tagged 0 stayed where the potentials put them, and those tagged 2 moved as one body. The undoped stacks' and crystalline oxides' values were calculated beforehand in the DFT code, with the same PAW files. A threshold shift is the vacuum step of a blank, which is the same stack with a layer of HfO₂, less this stack's.", "check_against_measurements": "This method missed its check: for six elements, differences between mean shifts were 0.32 V off, where 0.25 was allowed and predicting no change gives 0.44. That supports a large change's direction, and not its size. The other quantities are unchecked. No measured shift was compared for Be.", "limits": "There is no silicon channel, gate metal or fixed charge, and the layer was put at the interface by hand. The potentials have no explicit long-range electrostatics. PET-MAD's energies favour large dipoles more than r²SCAN's do, so it probably exaggerates differences between layers. The slab's free faces can set its gap. The melt's height is fixed by an assumed volume for each oxide, which the added thickness mostly repeats.", "note": "This is one small glass. Its step scatters from glass to glass by 0.6 to 1.2 V, depending on the layer, so only the mean of many is a prediction. A state's shares are as the DFT code divides it among the atoms, and another division would give other shares.", "zero_of_the_shifts": "The blank only adds HfO₂ to HfO₂, which should shift nothing, yet its vacuum step lies 0.26 ± 0.05 V from that of the stack with no layer, for an unknown cause. So the zero of these shifts is unsure by about that much, and those from the blank were mostly more negative than the measured ones. This layer's mean shift is negative from the blank and positive from the stack with no layer, so the calculation doesn't show which way it moves a threshold.", "threshold_shift_of_all_cells_V": {"mean": -0.134, "standard_error": 0.073, "cells": 125, "mean_from_the_stack_with_no_layer": 0.137}, "r2SCAN": {"vacuum_step_hafnia_less_silica_eV": -1.649, "slab_gap_eV": 4.434, "highest_filled_state_shares": {"Si": 0.01, "O": 0.95, "Hf": 0.03, "Be": 0.0, "Mg": 0.01}, "lowest_empty_state_shares": {"Si": 0.0, "O": 0.4, "Hf": 0.6, "Be": 0.0, "Mg": 0.0}, "threshold_shift_V": -0.203, "largest_force_left_eV_per_angstrom": 0.06, "dopants": {"Be": {"effective_coordination_number": 3.13, "oxygen_bond_angstrom": 1.592, "share_of_its_oxygens_on_Si": 0.25, "share_of_its_oxygens_on_Hf": 0.75}, "Mg": {"effective_coordination_number": 4.23, "oxygen_bond_angstrom": 2.045, "share_of_its_oxygens_on_Si": 0.56, "share_of_its_oxygens_on_Hf": 0.69}}, "Si_O_Si_bridges": 40, "oxygens_on_one_Si": 16, "O_O_bonds": 0}, "structure_from_the_learned_potentials": {"cell_angstrom": [10.5, 10.5, 28.0], "elements": "Si Si Si O O O O O Si O O O O O O O O O Si O Si O O O Si O O O O O Si O Si O O Si Si O Si Si Si O O O Si O O O Si O O Si O Si Si O O O O O O O O Si O O O Si Si O Si Si Hf O O Hf Hf O Hf O O O O O O Hf O Hf O Hf Hf O O Hf Hf O O O O Hf O O Hf O O O O Hf Hf Hf O Hf O O O O O Hf O O O O O Hf O Hf Hf O Hf O O O Hf O Hf O O O O O Hf O O O O Be O O O Be Be O Mg O Mg Mg O Mg Be O", "tags": "1010001100100101101101001010101101011000111101100110110100011001010110001221222122211212222212121222111211211122111121211121212211112222212111211111111111111111", "positions_angstrom": [[6.081, 6.834, 13.941], [5.356, 6.507, 5.992], [5.544, 1.611, 9.299], [4.18, 5.397, 5.831], [1.628, 4.806, 5.759], [1.114, 8.47, 7.926], [4.955, 2.569, 10.451], [4.722, 4.07, 12.626], [8.049, 5.33, 6.204], [6.78, 2.412, 8.656], [1.449, 0.206, 12.445], [6.089, 2.103, 6.14], [2.906, 4.525, 8.055], [3.454, 1.767, 12.381], [0.042, 10.028, 6.127], [9.726, 1.007, 18.909], [6.03, 8.242, 14.819], [6.75, 5.894, 5.398], [2.826, 5.611, 9.321], [7.656, 6.685, 13.551], [1.043, 8.726, 6.334], [5.412, 8.156, 9.935], [2.514, 9.02, 5.774], [9.442, 9.755, 8.46], [0.678, 1.672, 9.634], [4.476, 9.098, 7.678], [3.782, 9.903, 11.166], [7.927, 3.803, 6.712], [2.004, 8.719, 15.834], [8.487, 1.21, 6.909], [0.169, 4.627, 10.595], [2.162, 1.135, 10.071], [0.017, 8.71, 9.084], [10.365, 4.585, 12.181], [3.513, 2.834, 6.118], [0.118, 10.13, 11.551], [3.098, 9.916, 15.624], [0.571, 7.324, 5.673], [4.574, 1.642, 6.491], [4.758, 7.742, 8.512], [4.845, 2.577, 12.059], [10.136, 0.948, 10.688], [5.987, 0.207, 9.948], [6.078, 1.79, 12.78], [0.358, 5.767, 6.112], [0.651, 3.217, 9.982], [0.785, 9.169, 10.416], [5.62, 6.753, 7.574], [9.351, 6.058, 8.638], [1.379, 5.632, 10.097], [9.259, 4.964, 9.816], [4.083, 9.208, 6.097], [3.869, 5.386, 10.567], [8.909, 10.327, 15.543], [9.804, 0.37, 7.331], [9.612, 7.433, 9.425], [4.896, 7.964, 5.372], [0.142, 5.61, 7.733], [4.504, 1.344, 8.096], [6.126, 9.434, 12.24], [9.629, 9.413, 12.489], [0.369, 1.413, 8.036], [4.37, 0.25, 5.673], [4.0, 5.484, 12.194], [9.456, 5.36, 5.377], [9.324, 8.734, 15.492], [3.315, 7.041, 8.678], [2.761, 0.603, 11.481], [5.343, 9.511, 10.834], [8.207, 6.273, 7.524], [3.06, 4.377, 6.432], [7.349, 2.369, 7.12], [9.836, 2.206, 17.34], [9.93, 5.176, 22.571], [6.433, 7.982, 22.627], [8.117, 9.952, 18.616], [1.183, 9.134, 22.196], [9.932, 10.425, 22.572], [8.18, 3.883, 22.2], [1.277, 6.359, 17.1], [1.182, 7.664, 20.805], [1.18, 5.139, 20.613], [2.93, 5.176, 22.567], [2.984, 4.334, 15.395], [8.109, 0.511, 16.849], [2.932, 1.3, 21.097], [1.072, 3.186, 16.981], [8.184, 9.132, 22.2], [6.428, 2.733, 22.628], [6.431, 1.296, 21.102], [1.181, 3.884, 22.195], [8.179, 2.412, 20.814], [6.464, 1.01, 18.909], [2.932, 6.55, 21.097], [8.141, 4.923, 18.478], [4.69, 10.389, 20.614], [8.26, 3.452, 13.768], [2.932, 7.986, 22.622], [4.687, 5.14, 20.615], [4.682, 3.883, 22.197], [4.17, 9.312, 16.745], [2.958, 6.247, 19.021], [3.091, 2.724, 16.768], [8.182, 7.663, 20.811], [5.849, 5.544, 14.93], [8.087, 6.221, 16.772], [8.181, 5.136, 20.617], [2.888, 7.606, 17.392], [1.316, 4.828, 14.261], [6.423, 2.296, 17.159], [4.684, 7.664, 20.809], [9.929, 1.297, 21.1], [8.233, 3.367, 16.874], [0.521, 3.042, 13.949], [4.608, 1.357, 17.187], [3.019, 3.793, 18.488], [8.181, 10.387, 20.617], [9.882, 7.196, 16.81], [6.431, 5.174, 22.574], [9.894, 3.741, 18.754], [4.967, 3.815, 16.728], [10.138, 0.88, 15.55], [1.18, 10.389, 20.613], [5.898, 10.395, 13.964], [9.935, 7.985, 22.623], [4.676, 10.313, 18.486], [4.685, 9.134, 22.198], [1.179, 2.412, 20.806], [1.153, 4.827, 18.521], [6.434, 6.267, 18.924], [4.474, 6.374, 16.918], [9.892, 6.212, 18.818], [6.433, 6.547, 21.101], [4.682, 2.414, 20.808], [9.931, 6.548, 21.099], [6.432, 10.424, 22.576], [2.933, 10.426, 22.566], [6.381, 1.801, 15.162], [2.93, 2.736, 22.621], [6.449, 3.738, 18.704], [4.778, 5.013, 18.537], [2.856, 0.914, 19.016], [9.932, 2.735, 22.624], [2.412, 0.924, 15.777], [2.828, 8.954, 18.853], [7.048, 2.51, 13.933], [4.993, 6.678, 12.711], [6.371, 9.015, 18.172], [9.492, 8.707, 18.069], [9.682, 3.534, 13.177], [4.589, 5.022, 15.721], [3.964, 10.097, 14.277], [6.267, 7.447, 16.898], [7.888, 10.305, 14.296], [8.508, 8.422, 13.593], [1.1, 1.223, 14.285], [10.227, 5.774, 15.051], [8.188, 5.196, 14.84], [1.995, 10.158, 19.274], [2.557, 5.613, 12.919]]}, "structure_after_r2SCAN": {"cell_angstrom": [10.5, 10.5, 28.0], "elements": "Si Si Si O O O O O Si O O O O O O O O O Si O Si O O O Si O O O O O Si O Si O O Si Si O Si Si Si O O O Si O O O Si O O Si O Si Si O O O O O O O O Si O O O Si Si O Si Si Hf O O Hf Hf O Hf O O O O O O Hf O Hf O Hf Hf O O Hf Hf O O O O Hf O O Hf O O O O Hf Hf Hf O Hf O O O O O Hf O O O O O Hf O Hf Hf O Hf O O O Hf O Hf O O O O O Hf O O O O Be O O O Be Be O Mg O Mg Mg O Mg Be O", "tags": "1010001100100101101101001010101101011000111101100110110100011001010110001221222122211212222212121222111211211122111121211121212211112222212111211111111111111111", "positions_angstrom": [[6.118, 6.714, 13.82], [5.356, 6.507, 5.992], [5.567, 1.57, 9.277], [4.18, 5.397, 5.831], [1.628, 4.806, 5.759], [1.114, 8.47, 7.926], [4.924, 2.482, 10.428], [4.793, 4.017, 12.568], [8.049, 5.33, 6.204], [6.78, 2.412, 8.656], [1.527, 0.134, 12.39], [6.089, 2.103, 6.14], [2.906, 4.525, 8.055], [3.46, 1.751, 12.387], [0.042, 10.028, 6.127], [9.795, 0.74, 18.737], [6.106, 8.097, 14.727], [6.75, 5.894, 5.398], [2.835, 5.605, 9.306], [7.668, 6.561, 13.354], [1.043, 8.726, 6.334], [5.446, 8.116, 9.919], [2.514, 9.02, 5.774], [9.442, 9.755, 8.46], [0.712, 1.671, 9.621], [4.476, 9.098, 7.678], [3.872, 9.932, 11.102], [7.927, 3.803, 6.712], [2.038, 8.471, 15.636], [8.487, 1.21, 6.909], [0.199, 4.616, 10.564], [2.198, 1.136, 10.046], [0.017, 8.71, 9.084], [10.423, 4.512, 12.154], [3.513, 2.834, 6.118], [0.181, 10.104, 11.515], [3.119, 9.681, 15.435], [0.571, 7.324, 5.673], [4.574, 1.642, 6.491], [4.758, 7.742, 8.512], [4.873, 2.512, 12.032], [10.191, 0.945, 10.696], [6.076, 0.165, 9.872], [6.102, 1.685, 12.688], [0.358, 5.767, 6.112], [0.689, 3.223, 9.93], [0.84, 9.161, 10.375], [5.62, 6.753, 7.574], [9.351, 6.058, 8.638], [1.394, 5.642, 10.089], [9.275, 4.963, 9.818], [4.083, 9.208, 6.097], [3.902, 5.32, 10.509], [8.976, 10.11, 15.388], [9.804, 0.37, 7.331], [9.614, 7.433, 9.427], [4.896, 7.964, 5.372], [0.142, 5.61, 7.733], [4.504, 1.344, 8.096], [6.219, 9.355, 12.158], [9.722, 9.35, 12.449], [0.369, 1.413, 8.036], [4.37, 0.25, 5.673], [4.033, 5.404, 12.127], [9.456, 5.36, 5.377], [9.363, 8.515, 15.337], [3.315, 7.041, 8.678], [2.819, 0.592, 11.439], [5.419, 9.492, 10.773], [8.207, 6.273, 7.524], [3.06, 4.377, 6.432], [7.349, 2.369, 7.12], [9.917, 1.962, 17.197], [9.991, 4.893, 22.386], [6.494, 7.7, 22.442], [8.167, 9.692, 18.438], [1.245, 8.851, 22.011], [9.993, 10.143, 22.388], [8.242, 3.601, 22.015], [1.344, 6.103, 16.885], [1.243, 7.381, 20.62], [1.241, 4.857, 20.428], [2.992, 4.894, 22.382], [3.063, 4.132, 15.236], [8.162, 0.264, 16.694], [2.993, 1.018, 20.912], [1.142, 2.963, 16.799], [8.245, 8.85, 22.015], [6.49, 2.451, 22.443], [6.492, 1.014, 20.917], [1.242, 3.601, 22.01], [8.24, 2.13, 20.629], [6.518, 0.754, 18.746], [2.994, 6.267, 20.912], [8.215, 4.657, 18.302], [4.751, 10.107, 20.43], [8.317, 3.28, 13.637], [2.994, 7.704, 22.438], [4.748, 4.858, 20.43], [4.743, 3.601, 22.012], [4.188, 9.099, 16.567], [3.004, 5.989, 18.83], [3.17, 2.505, 16.584], [8.244, 7.38, 20.626], [5.918, 5.401, 14.788], [8.148, 5.972, 16.606], [8.242, 4.854, 20.432], [2.939, 7.365, 17.209], [1.355, 4.682, 14.155], [6.492, 2.061, 17.028], [4.746, 7.382, 20.624], [9.991, 1.015, 20.915], [8.305, 3.105, 16.76], [0.572, 2.892, 13.845], [4.675, 1.131, 17.022], [3.094, 3.537, 18.308], [8.242, 10.105, 20.432], [9.935, 6.95, 16.624], [6.492, 4.891, 22.389], [9.98, 3.482, 18.605], [5.056, 3.599, 16.548], [10.203, 0.664, 15.417], [1.241, 10.106, 20.428], [5.953, 10.244, 13.904], [9.996, 7.703, 22.438], [4.728, 10.071, 18.3], [4.747, 8.851, 22.013], [1.241, 2.13, 20.621], [1.225, 4.573, 18.331], [6.496, 6.015, 18.736], [4.525, 6.15, 16.75], [9.967, 5.95, 18.623], [6.494, 6.265, 20.916], [4.744, 2.132, 20.623], [9.992, 6.266, 20.914], [6.493, 10.141, 22.391], [2.994, 10.144, 22.381], [6.464, 1.598, 15.036], [2.991, 2.453, 22.436], [6.504, 3.491, 18.561], [4.838, 4.768, 18.355], [2.902, 0.65, 18.831], [9.993, 2.453, 22.44], [2.459, 0.695, 15.63], [2.878, 8.681, 18.69], [7.118, 2.326, 13.802], [4.985, 6.624, 12.64], [6.41, 8.767, 17.998], [9.532, 8.452, 17.906], [9.748, 3.391, 13.081], [4.651, 4.817, 15.557], [4.005, 9.895, 14.108], [6.356, 7.174, 16.765], [7.949, 10.136, 14.153], [8.543, 8.279, 13.41], [1.149, 1.084, 14.181], [10.227, 5.615, 14.878], [8.203, 5.062, 14.61], [2.047, 9.894, 19.085], [2.59, 5.496, 12.845]]}, "run_times": ["melt and quench of 2 cells with the learned potential PET-MAD, 64 runs (160 atoms): 2,148 to 7,943 s each on 4 vCPUs (AMD EPYC, Intel Xeon).", "r²SCAN relaxation, 126 runs (160 atoms): 101 to 791 s each on 16 vCPUs (AMD EPYC, Intel Xeon).", "HSE06 single point, 4 runs (160 atoms): 426 to 880 s each on 16 vCPUs (AMD EPYC, Intel Xeon)."]}